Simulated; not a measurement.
{"formula": "Fe2Al4Si5O18", "space_group": "Cccm", "property": "altermagnetism and spin splitting", "method": {"name": "r²SCAN+U (U = 2.5 eV on Fe)", "program": "dft", "known_error": "Its classing of a given order agreed with a second analysis for all 137 antiferromagnets in our tests, and r²SCAN overstated the largest splitting by 40% in the one metal that we set against photoemission (Yang et al., arXiv:2405.12575)."}, "notes": ["These values belong to the calculated collinear order, which may well not be the real one, and another order would have others.", "The splittings leave out spin–orbit coupling, and are between each band and the same band of the other spin at its k-point. Bands are paired in order of energy, which understates a splitting where they cross.", "A mean splitting is over a k-mesh with points where symmetry allows no splitting, which in our tests made it typically 5% too low, and can hide most of a small one.", "The search can miss an order that alternates from cell to cell, which would be no altermagnet. In our tests on 166 altermagnets that such a search had put below all other sorts of order, a missed one cut that lead by over 25% in a quarter of them, and lay below the altermagnet in two.", "The remaining notes are on the crystal's structure and ground state.", "In our tests on oxides, the gap in r²SCAN with a U missed measured ones by 0.5 eV on average, and was about as often too wide as too narrow.", "r²SCAN+U can choose the wrong magnetic order, or give one to a crystal that really has none."], "caution": "The crystal's structure or ground state is in some doubt; see the notes after the results.", "structure": {"cell": {"a": 9.861, "b": 17.274, "c": 9.303}, "sites": [["Fe", "8h", 0, 0.1632, 0.25], ["Al", "8k", 0.25, 0.25, 0.2497], ["Al", "8l", 0.193, 0.0498, 0], ["Si", "4a", 0, 0, 0.25], ["Si", "8l", 0.0793, 0.3097, 0], ["Si", "8l", 0.2334, 0.6346, 0], ["O", "8l", 0.0759, 0.6618, 0], ["O", "8l", 0.1867, 0.3784, 0], ["O", "8l", 0.2488, 0.5435, 0], ["O", "16m", 0.0851, 0.061, 0.1516], ["O", "16m", 0.1041, 0.2553, 0.1421], ["O", "16m", 0.1964, 0.1731, 0.3575]], "relaxed_in": "r²SCAN+U (U = 2.5 eV on Fe)", "starting_structure": "a measured one from the Crystallography Open Database"}, "values": {"is_altermagnet": true, "largest_spin_moment_within_a_sphere_μB": 3.52, "wave_type": "d", "mean_splitting_in_the_top_1_eV_of_filled_states_eV": 0.001, "mean_splitting_in_the_bottom_1_eV_of_empty_states_eV": 0.004, "largest_splitting_in_those_filled_states_eV": 0.003, "is_clearly_below_other_sorts_of_order": false, "best_other_order_less_best_altermagnet_meV_per_magnetic_atom": 0.0}, "ground_state": {"method": "r²SCAN+U", "program": "dft", "energy_above_hull_meV_per_atom": 6, "magnetic_order": "antiferromagnetic", "kind_of_order_is_decided_in_this_method": false}, "notes_on_the_results": {"notes": ["In the calculated order, spins are opposed in all of the Fe–Fe pairs at 4.65 Å and in all at 5.64 Å. The real crystal's pattern can be another.", "It is an altermagnet, of d-wave type. No translation or inversion takes one spin's atoms to the other's, but a twofold rotation does. So the two spins' bands are split, with a sign that changes across two surfaces through Γ. Of the orders that were searched, the best that isn't an altermagnet lies within 0.5 meV per Fe of it, which is too close to rank. That compares the best order of each sort on the structure and k-points of the search's rougher runs, and so leaves out what each gains by relaxing. Some planes of its magnetic atoms lie 5.8 Å apart, and with the spins reversed in every other period across those it would be no altermagnet. With no atom moved, that order lies within 0.5 meV per Fe of it, which is too close to rank. The energy that is given for the best other order counts that one too.", "The remaining notes are on the crystal's structure and ground state.", "The magnetic order is undecided, since the lowest states are too close to rank with confidence.", "The gap depends on the order: in r²SCAN+U and on the same k-points, another state, with a net moment of 4.0 μB per formula unit, has a gap that is 0.16 eV narrower."]}, "run_times": {"this_property": ["r²SCAN+U single point, 2 runs (spin-polarised): 31 s (58 atoms, 36 k-points) and 55 s (116 atoms, 18 k-points) on 16 vCPUs (AMD EPYC)."]}}